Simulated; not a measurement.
{"film": "amorphous InGaZnO₄ of low density (4.75 g/cm³)", "defect": "one added H", "method": "Plane-wave PAW DFT in VASP 6.6.1, with the potentials In_d, Ga_d_GW, Zn, O and H, at 450 eV, in a periodic amorphous cell of about 72 metal atoms, made self-consistent at the one k-point (¼, ¼, ¼). Each run begins with a rough one in PBEsol, which in a charged cell gives a BRMIX warning, as it starts from neutral atoms. Every run is a single point at a structure that r²SCAN relaxed in our DFT code, in a cell that a learned potential had quenched. A defect's structure is a minimum from a search about one site. It needn't be the lowest there, nor its charge the stable one. The cell has one defect for about 100 O, and a uniform background cancels any charge. Its O are matched to the perfect film's by the least movement, which also names any vacant site, and a distance from the defect is from the nearest of that site and its H. r²SCAN and LAK are meta-GGAs, and HSE06 is a screened hybrid. A quadrupole coupling, as NMR sees it, is C_Q = eQV_zz/h, where V_zz is the largest principal value in size of the electric field gradient at the nucleus, with the atoms at rest and no spin. η is that tensor's asymmetry, from 0 to 1, and near 1 the sign of C_Q means little. Q is 2.85783 for ²H, −25.58 for ¹⁷O, 772 for ¹¹⁵In, 107 for ⁷¹Ga and 122 for ⁶⁷Zn, in mb (Pyykkö, Mol. Phys. 116, 1328, 2018), the last good to 8%. The cores are frozen, so their polarisation is left out. The atoms described are any H, any hydroxyl's O, the nearest metal to any H on metal and, where electrons are trapped, the nearby metal or pair of metals whose spheres gain most s electrons in r²SCAN. Beside an H, those must also match the metals that hold the electrons in our DFT code. If that leaves no O or no metal, the most changed one is added, which is that within 4 Å whose 1s level the defect moves most, up or down. In, Ga and Zn count as bonded to O within 2.65, 2.35 and 2.5 Å, and to H within 2.45, 2.2 and 2.25, and H to O within 1.3.", "film's_making": "The film is modelled by 8 cubic, periodic and stoichiometric cells of 168 atoms, with no surface and no hydrogen of their own. A learned potential cooled each from a melt, at 10 K/ps from 1,900 to 700 K, in a swollen box that it then released, which left it less dense, with wider voids. r²SCAN relaxed the cells to zero pressure, though a cube keeps a shear stress of about 1 GPa, and aged them: it put a vacancy (neutral, and +2) or a proton at each O, or a hydride beside each metal atom, relaxed, undid that and relaxed again, and kept any form that was over 0.04 eV lower with no O–O or metal–metal bond. A wider search can still find lower ones. A sputtered or ALD film isn't made so, and its structure may differ.", "known_errors": "Against PySCF's r²SCAN with all electrons in 11 small molecules, the gradients at In, Ga and Zn were on average 10 to 12% too small with the usual potentials, and 2 to 4% with semicore ones, which free the next s and p shells. With either they were about 4% too small at O, and 3% too large at H. In four cells of amorphous InGaZnO₄, semicore potentials raised In's by 10%, Ga's by 9% and Zn's by 4%. No value here is corrected for that. In five defects' cells with the usual potentials, a cutoff of 600 eV or four k-points moved an element's in r²SCAN by under 1% on average. No larger cell was tried, and no second code has repeated a film.", "lab_check": "Against seven measured couplings of Zn, Ga and O in crystalline oxides and hydroxides, r²SCAN's median miss was 20%, which misses our bar of 15%, LAK's 20% and HSE06's 18%. r²SCAN's were 20 to 26% too small at three Ga, 43% at the one Zn, and up to 17% too large at three O. With semicore potentials, which we tried afterwards, its median miss was 18%. We found none at In or H, or in a film.", "series": "Quadrupole couplings: added H atoms in amorphous InGaZnO₄ of low density (4.75 g/cm³)", "cell": {"name": "cell 1, site 164", "atoms_with_no_defect": "In24 Ga24 Zn24 O96", "side_Å": 13.92, "film's_density_g/cm³": 4.75}, "charge": "+1", "hydrogen_is": "a hydroxyl", "atoms_within_4_Å_of_the_defect_or_described_below,_by_their_numbers_in_this_cell,_xyz_in_Å": "H 168: 0.00 0.00 0.00; O 146: 0.75 -0.62 -0.02; O 164: -1.83 0.98 -0.62; Ga 41: 0.60 -1.71 -1.60; Zn 54: -0.63 1.19 -2.11; Zn 70: -1.31 -2.22 0.65; Zn 69: 2.54 0.24 0.88; O 122: -0.08 -0.48 -2.78; O 142: -0.90 -2.76 -1.13; O 117: -0.41 -2.22 2.26; Zn 61: 1.26 2.91 -0.38; O 92: 2.34 2.17 0.94; Ga 37: -3.19 -0.24 -0.97; O 125: 0.80 2.45 -2.13; Ga 40: 0.91 -1.18 3.00; O 73: -3.10 -1.55 0.31; O 165: 0.27 0.45 3.56; O 91: 2.59 -0.76 2.55; O 131: 3.71 -0.78 -0.20; O 139: 2.13 -2.38 -2.28", "nuclei": [{"nucleus": "²H of atom 168", "is": "a hydroxyl's H", "neighbours_(and_how_many_O_each_metal_has)": "nearest O at 0.975 and 2.16 Å; its O has Ga at 1.93 Å (4 O), Zn at 2.18 Å (4 O)", "C_Q_MHz": {"r²SCAN": 0.27, "LAK": 0.269, "HSE06": 0.271}, "η": {"r²SCAN": 0.05, "LAK": 0.05, "HSE06": 0.05}}, {"nucleus": "¹⁷O of atom 146", "is": "a hydroxyl's O", "neighbours_(and_how_many_O_each_metal_has)": "Ga at 1.93 Å (4 O), Zn at 2.18 Å (4 O); H at 0.975 Å", "from_the_defect_Å": 0.98, "in_the_perfect_film": "Ga at 1.91 Å (4 O), Zn at 2.07 Å (4 O), Zn at 2.09 Å (4 O), Zn at 2.12 Å (4 O)", "moved_from_there_Å": 0.19, "in_the_perfect_film_in_r²SCAN": {"C_Q_MHz": -2.38, "η": 0.82}, "C_Q_MHz": {"r²SCAN": -6.48, "LAK": -6.71, "HSE06": -6.55}, "η": {"r²SCAN": 0.89, "LAK": 0.8, "HSE06": 0.9}}, {"nucleus": "⁶⁷Zn of atom 70", "is": "the most changed metal within 4 Å", "neighbours": "O at 1.85, 1.90 and 1.94 Å; nearest metal Ga at 2.99 Å", "from_the_defect_Å": 2.65, "in_the_perfect_film": "O at 1.89, 1.99, 2.00 and 2.09 Å; nearest metal Ga at 2.76 Å", "moved_from_there_Å": 0.67, "in_the_perfect_film_in_r²SCAN": {"C_Q_MHz": 26.1, "η": 0.58}, "C_Q_MHz": {"r²SCAN": 50.5, "LAK": 51.2, "HSE06": 51.0}, "η": {"r²SCAN": 0.49, "LAK": 0.47, "HSE06": 0.52}}], "other_atoms_within_4_Å": {"columns": "the atom (and its neighbours), its distance from the defect in Å, C_Q in MHz in the perfect film in r²SCAN, the same here in r²SCAN, LAK and HSE06, and η here in r²SCAN", "rows": ["O 164 (InGaZn) 2.16 3.68 2.88 -2.75 2.98 0.98", "Ga 41 (4 O) 2.42 -17.9 -18.0 -18.0 -18.8 0.94", "Zn 54 (4 O) 2.51 24.1 24.6 24.8 25.1 0.24", "Zn 69 (4 O) 2.70 -11.9 28.4 28.8 29.1 0.46", "O 122 (Ga2Zn) 2.82 4.50 4.99 4.68 5.16 0.39", "O 142 (Ga2Zn) 3.11 -4.53 4.70 4.45 4.82 0.66", "O 117 (InGaZn) 3.20 5.02 5.27 4.80 5.54 0.47", "Zn 61 (3 O) 3.20 57.3 56.6 57.5 57.5 0.13", "O 92 (GaZn2) 3.33 5.47 5.55 5.04 5.73 0.45", "Ga 37 (4 O) 3.34 17.0 14.4 14.4 14.8 0.40", "O 125 (InZn2) 3.35 4.23 4.71 4.35 4.91 0.38", "Ga 40 (4 O) 3.35 27.2 27.5 27.7 28.6 0.71", "O 73 (Ga2Zn) 3.48 4.86 4.85 4.46 5.04 0.44", "O 165 (InGaZn) 3.60 4.14 4.28 4.05 4.37 0.28", "O 91 (GaZn2) 3.71 5.52 5.50 5.07 5.69 0.47", "O 131 (GaZn2) 3.79 5.60 5.61 5.10 5.75 0.35", "O 139 (GaZn2) 3.92 5.22 5.44 5.00 5.58 0.58"]}, "run_times": ["r²SCAN ground state, with core levels and field gradients, in VASP, 2 runs (168 to 169 atoms): 685 to 1,005 s each on 16 vCPUs (AMD EPYC, Intel Xeon).", "LAK ground state, with core levels and field gradients, in VASP (169 atoms): 657 s on 16 vCPUs (Intel Xeon).", "HSE06 ground state, with core levels and field gradients, in VASP (169 atoms): 2,978 s on 16 vCPUs (Intel Xeon)."]}